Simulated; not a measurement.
{"formula": "MgFe6Sn6", "space_group": "P6/mmm", "property": "optical response and colour of a metal", "method": {"name": "r²SCAN", "program": "dft", "known_error": "In our tests on 21 metals, its reflectance near 633 nm missed the measured one by 4 percentage points in the median, but by 19 to 28 in copper, TiN and AuAl₂, and in an earlier test by 38 in VN."}, "notes": ["The spectrum is that of independent particles, without local fields or spin–orbit coupling. The free electrons' damping isn't calculated, but taken as 0.1 eV. The transitions between bands are smeared by 0.1 eV, and their lifetimes, which would smooth peaks and dips, are left out.", "A reflectance is a flat surface's at normal incidence, and the colour is that of its mirror reflection in daylight. They and ε are means over polarisations. The film is free-standing and has that mean ε, and the sunlight is AM1.5G. The sphere is far smaller than the wavelength, and a value for a range is a mean over photon energy. The dip is the lowest clear local minimum from 390 to 750 nm, and its place is only rough.", "These are the figures of the magnetic order that is given, and can change much with that order. The plasma energy and colour can be far off if the moments are false.", "The lowest plasmon is taken as the first energy at which ε₁ rises through zero with an ε₂ under 2, or under 5 if that zero is sharp. The strongest peak of energy loss can lie far higher. Over 8 eV ε₁ often grazes zero, so the plasmon can be many eV wide, and another zero could have counted. Its energy hasn't been tested against measurement.", "The remaining notes are on the crystal's structure and ground state.", "r²SCAN puts the magnetic metals Cr, Fe and Co too low in energy beside many of their compounds, so one that has been made can seem unstable, most of all where that element is among its competing phases. r²SCAN puts grey tin, the reference for Sn, about 0.1 eV per atom too far below white tin, the metal (against the real difference in Mehl et al., arXiv:2010.07168). So a metal's formation energy can be about 0.1 eV too high for each Sn atom, as our fit to measured intermetallics also finds, with a wide scatter. That changes its energy above the hull only where elemental Sn is a competing phase.", "r²SCAN can give a metal moments that are too large, or that the real one lacks, and can choose the wrong order."], "values": {"unscreened_plasma_energy_of_free_electrons_eV": 1.96, "least_unscreened_plasma_energy_over_polarisations_eV": 1.74, "polarisation_of_plasmon_and_onset": "across c", "lowest_plasmon_eV": 15.51, "interband_onset_eV": null, "reflectance_percent": {"450 nm": 52, "550 nm": 52, "633 nm": 52, "650 nm": 52}, "permittivity_at_633_nm": {"ε1": 6.1, "ε2": 23}, "dip_in_reflectance": {"wavelength_nm": 420, "reflectance_percent": 50}, "interband_ε2": {"0.5 eV": 58, "0.75 eV": 42, "1 eV": 40, "1.25 eV": 38, "1.5 eV": 27, "2 eV": 23, "3 eV": 20, "5 eV": 10}, "colour_CIELAB": {"L*": 77, "a*": -1, "b*": 0, "C*": 1}, "sunlight_absorbed_by_an_opaque_piece_percent": 44, "daylight_through_a_10_nm_film_percent": 19, "width_of_hyperbolic_range_eV": 0.0, "absorption_of_a_small_sphere_in_water_um2_per_um3": {"400 to 700 nm": 10, "700 to 1350 nm": 4.3}, "mean_interband_ε2_from_800_to_2500_nm": 40}, "structure": {"cell": {"a": 5.376, "c": 8.922}, "sites": [["Mg", "1a", 0, 0, 0], ["Fe", "6i", 0.5, 0, 0.2469], ["Sn", "2c", "1/3", "2/3", 0], ["Sn", "2d", "1/3", "2/3", 0.5], ["Sn", "2e", 0, 0, 0.3307]], "relaxed_in": "r²SCAN", "starting_structure": "a guess, made by putting other elements into another crystal's structure, and relaxing or resizing it with learned potentials"}, "ground_state": {"method": "r²SCAN", "program": "dft", "energy_above_hull_meV_per_atom": 97, "magnetic_order": "antiferromagnetic"}, "notes_on_the_results": {"notes": ["The free electrons' plasma energy is 1.96 eV (2.1 across c and 1.7 along c). The plasmon is given for light polarised across c, where the crystal conducts best. That polarisation's ε₁ first rises through zero at 0.13 eV, but with an ε₂ of 217 that is too damped to count as a plasmon. The lowest zero that is sharp, or has little loss, is the plasmon at 15.51 eV.", "For light polarised across c, the ε₂ of the transitions between bands is already over 1 at 0.3 eV, the lowest energy that is looked at, so no onset is given. A clear window, in which it stays under 1 just above the plasmon, is looked for only where the plasmon lies under 5 eV.", "At 633 nm, by axis, ε is 9.0 + 20i across c and 0.27 + 29i along c. Depending on the polarisation, it reflects 49% across c and 59% along c, a contrast of 11 points by the unrounded values.", "The absorption of a small sphere of it in water has no strong, clear peak between 0.5 and 5 eV, but rises to 51 μm² per μm³ by 5 eV. The sphere's plasmon needs ε₁ near −3.5 and a small ε₂.", "From 3.17 eV to 3.40 eV, ε₁ is negative for one polarisation and positive for another, and that is the widest of several such stretches. But to count as hyperbolic it has to be larger in size than ε₂ in both, and no such range is 0.05 eV wide. Within that stretch it comes nearest at 3.27 eV, where ε is 2.5 + 22i across c and −3.2 + 25i along c."]}, "run_times": {"this_property": ["r²SCAN single point with independent-particle optics (13 atoms, 486 k-points, 193 bands, k·p interpolation between the k-points, spin-polarised): 85 s on 16 vCPUs (AMD EPYC)."]}}